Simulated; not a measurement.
{"formula": "RhGa", "space_group": "Pm-3m", "property": "relaxed structure and ground state", "method": {"name": "B3LYP", "program": "dft", "in_general": "The crystal is relaxed with density functional theory in a plane-wave PAW code, using B3LYP, a hybrid functional that was fitted to molecules, with a fifth of exact exchange, with spin. DFT starts from a learned potential's guess (PET-MAD or PET-OMat) where that lies near the starting structure, and from the starting structure too where the guess goes far. A few collinear magnetic orders are tried wherever a moment survives, and the relaxation keeps the starting symmetry unless such an order lowers it. All this is at 0 K, for perfectly ordered crystals, without zero-point energy, spin–orbit coupling, a Hubbard U or long-range dispersion forces. Here r²SCAN relaxes each crystal first and searches its magnetic orders. B3LYP then relaxes it again on a coarser k-mesh, and its energy is corrected to the usual mesh by the change that r²SCAN shows between the two. In HSE06, where we tested it, that leaves an error of about 2 meV per atom in an insulator, and up to 20 in a metal. Where both functionals give a crystal no moments and a gap of over 0.15 eV, and r²SCAN shows that the coarser mesh displaces its structure, that is corrected in the same way."}, "notes": ["B3LYP began from r²SCAN's result, and ran on a coarser k-mesh. Its energy is corrected to the usual mesh by the change that r²SCAN shows between the two, which in a metal leaves it uncertain by 5 to 20 meV per atom."], "structure": {"cell": {"a": 3.048}, "sites": [["Rh", "1a", 0, 0, 0], ["Ga", "1b", 0.5, 0.5, 0.5]], "relaxed_in": "B3LYP", "starting_structure": "a measured one from the Crystallography Open Database", "before_relaxation": {"space_group": "Pm-3m", "cell": {"a": 3.003}, "sites": [["Rh", "1a", 0, 0, 0], ["Ga", "1b", 0.5, 0.5, 0.5]]}}, "values": {"volume_Å3_per_atom": 14.16, "density_g_per_cm3": 10.12, "formation_energy_eV_per_atom": -0.778, "band_gap_eV": 0.0, "magnetic_order": "none"}, "measured": ["Measured at an unlisted temperature: a = 3.003 Å (Schulz et al., Journal of Phase Equilibria, 1991; COD 1540930). The relaxed volume is 4.6% larger."], "notes_on_the_results": {"notes": ["Relaxed RhGa: space group Pm-3m, 2 atoms in the primitive cell, 14.16 Å³ per atom, 10.12 g/cm³", "Neighbours: Rh has 8 Ga at 2.64 Å and 6 Rh at 3.05 Å. Ga has 8 Rh at 2.64 Å and 6 Ga at 3.05 Å.", "Formation energy: −0.778 eV per atom, from fcc Rh (space group Fm-3m) and α-Ga (space group Cmce).", "Magnetism: no moments. No lower state with moments came from a search in r²SCAN, or from a start with high spins in B3LYP.", "r²SCAN had relaxed the crystal to 13.54 Å³ per atom.", "Band gap (B3LYP): none, so it is a metal."]}, "run_times": {"this_calculation": ["r²SCAN single point, 6 runs (2 atoms): from 3 s (2,048 k-points, spin-polarised, light settings) to 7 s (8,788 k-points) on 4 vCPUs, summing to 30 s.", "r²SCAN relaxation, 2 runs (2 atoms): 4 s (3,456 k-points, 5 steps) and 8 s (8,788 k-points, 4 steps) on 4 vCPUs.", "B3LYP single point, 3 runs (2 atoms, 1,458 k-points): from 39 s to 68 s (spin-polarised) on 16 vCPUs (AMD EPYC), summing to 2.8 min.", "B3LYP relaxation (2 atoms, 1,458 k-points, 5 steps): 1.7 min on 16 vCPUs (AMD EPYC).", "Together these used 74 vCPU-minutes."]}}